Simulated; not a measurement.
{"formula": "Au14ZnIn", "space_group": "P4/mmm", "property": "plasma frequency and Fermi velocity", "method": {"name": "r²SCAN", "program": "The DFT code and BoltzTraP2 26.3.1", "known_error": "In our tests on 28 metals, its plasma frequencies missed the measured ones by 13% in the median and were mostly too high, most of all in the magnets Fe and FeSn, at 1.7 and 2.6 times the measured."}, "notes": ["BoltzTraP2 interpolated the bands from 16715 irreducible k-points. The sums over the Fermi surface are at 300 K, without spin–orbit coupling. The plasma frequency is Drude's, unscreened. All electrons are taken to have one mean free path λ, which isn't calculated. Correlations that make electrons heavier are left out."], "values": {"plasma_frequency_eV": 7.41, "rms_fermi_velocity_1e5_m_per_s": 11.4, "resistivity_times_mean_free_path_1e-16_ohm_m2": 10.5, "lowest_plasma_frequency_eV": 7.28, "highest_plasma_frequency_eV": 7.48, "resistivity_times_mean_free_path_along_best_axis_1e-16_ohm_m2": 10.2, "resistivity_times_mean_free_path_along_worst_axis_1e-16_ohm_m2": 10.9}, "structure": {"cell": {"a": 5.837, "c": 8.234}, "sites": [["Au", "1a", 0, 0, 0], ["Au", "1c", 0.5, 0.5, 0], ["Au", "2e", 0, 0.5, 0.5], ["Au", "2f", 0, 0.5, 0], ["Au", "8r", 0.2465, 0.2465, 0.2534], ["Zn", "1b", 0, 0, 0.5], ["In", "1d", 0.5, 0.5, 0.5]], "relaxed_in": "r²SCAN", "starting_structure": "a calculated one from the Alexandria database"}, "ground_state": {"method": "r²SCAN", "program": "dft", "energy_above_hull_meV_per_atom": 11, "magnetic_order": "none"}, "notes_on_the_results": {"notes": ["The plasma frequency is 7.48 eV in the ab plane and 7.28 along c, with a root mean square of 7.41. On their own k-mesh, these sums have 0.29 states per eV and atom at the Fermi level.", "The resistivity times λ is 10.2 × 10⁻¹⁶ Ω m² in the ab plane and 10.9 along c, with a harmonic mean of 10.5.", "The remaining notes are on the crystal's structure and ground state.", "The crystal's relaxation began in space group Amm2 with 16 atoms in the primitive cell, and ended within 0.03 Å of the higher symmetry of space group P4/mmm."]}, "run_times": {"this_property": ["r²SCAN single point with band energies, 54 runs (16 atoms, 150 k-points): from 34 s (bands at 55 k-points) to 3.8 min (bands at 584 k-points) on 16 vCPUs, summing to 1.9 h.", "BoltzTraP2, band interpolation and Boltzmann transport, 5 runs (16 atoms): from 9 s (8 bands, 129 irreducible k-points) to 36 s (9 bands, 2,184 irreducible k-points) on 4 vCPUs (AMD EPYC), summing to 81 s.", "BoltzTraP2, band interpolation and Boltzmann transport, 2 runs (16 atoms, 9 bands): 2.3 min (5,842 irreducible k-points) and 21 min (16,715 irreducible k-points) on 32 vCPUs.", "Together these used 42 vCPU-hours."]}}